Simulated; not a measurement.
{"formula": "ScSnO2F", "space_group": "P4mm", "property": "Bader charges", "method": {"name": "r²SCAN, with Bader's analysis of the density", "program": "our DFT code", "known_error": "In our tests on over 100 crystals, our DFT code's and VASP's mean charges of an element differed by 0.01 e in the median, and by about 0.3 e at most, in perchlorates, where our DFT code's match a calculation with all the electrons."}, "notes": ["A Bader charge is not an oxidation state: in a salt it's usually smaller, and in an alloy it also counts how the atoms share the space.", "Our own script averages the atoms' charges, and gives any maximum of the density on a bond between two like atoms of a non-metal or metalloid to those atoms.", "The values leave out spin–orbit coupling.", "The remaining notes are on the crystal's structure and ground state.", "The gap in r²SCAN is typically 20 to 30% too narrow, by our tests."], "values": {"mean_charges_e": {"Sc": 2.12, "Sn": 1.44, "O": -1.37, "F": -0.83}, "mean_basin_volumes_Å3": {"Sc": 8.9, "Sn": 21.8, "O": 14.3, "F": 14.3}}, "structure": {"cell": {"a": 3.947, "c": 4.719}, "sites": [["Sc", "1a", 0, 0, 0], ["Sn", "1b", 0.5, 0.5, 0.3815], ["O", "2c", 0.5, 0, 0.1313], ["F", "1a", 0, 0, 0.5843]], "relaxed_in": "r²SCAN", "starting_structure": "a calculated one from the Open Quantum Materials Database"}, "ground_state": {"method": "r²SCAN", "program": "our DFT code", "energy_above_hull_meV_per_atom": 128, "magnetic_order": "none"}, "run_times": {"this_property": ["Our DFT code, r²SCAN single point with Bader charges (5 atoms, 490 k-points): 9 s on 4 vCPUs (AMD EPYC)."]}}